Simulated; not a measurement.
{"formula": "MgV2Ir3", "space_group": "P4/mmm", "property": "orbital make-up of the electronic states", "method": {"name": "r²SCAN, with Löwdin's projections of the states", "program": "our DFT code", "known_error": "In our tests on 61 crystals, our DFT code and VASP agreed within 0.05 eV on a centre and 1 point on a share nine times in ten, but another choice of orbitals often changes a share by 10 to 60% of itself, and typically moves a centre by 0.1 eV, or by 0.3 for an early metal's d and 0.7 for a metal's p."}, "notes": ["Our DFT code projects the states on free atoms' orbitals, made orthogonal by Löwdin's method, and our own script averages over energy, so counts and shares are approximate.", "A shell's centre is the mean energy of the middle 80% of its filled states, over all its element's atoms, and its marks are the means around their 10% and 90% points. Its count includes its share of the bonds, so a formally empty shell has one too.", "Energies are from the Fermi level, and states are counted down to −12 eV, or −17 for V 3d. A shell may have gaps between its marks, so its centre is a mean and needn't be a level. Weight in a distant band can pull a mark far out, and the centre too.", "Densities of states are of both spins, and are converged to about 5%, except beside narrow peaks and in dips. Those at the Fermi level are averaged over about 0.1 eV, so beside a steep edge they take in its tail.", "The rest of the states lies in shells that aren't named, such as most elements' outer s, or in no orbital, as between the atoms. Most metals' empty p shells aren't projected on, so their neighbours' counts and shares take in part of that weight.", "These states are calculated without spin–orbit coupling, which would split Ir 5d.", "The remaining notes are on the crystal's structure and ground state.", "r²SCAN can give a metal moments that are too large, or that the real one lacks, and can choose the wrong order."], "values": {"filled_shells": {"V 3d": {"electrons_per_atom": 3.8, "centre_eV": -2.56, "lower_mark_eV": -5.2, "upper_mark_eV": -0.3}, "Ir 5d": {"electrons_per_atom": 8.1, "centre_eV": -3.33, "lower_mark_eV": -5.3, "upper_mark_eV": -1.2}}, "states_at_the_fermi_level_per_eV_per_atom": 0.56, "mean_states_per_eV_per_atom_in_ranges_from_the_fermi_level": {"−1.5 to 0 eV": 0.77, "−0.3 to 0 eV": 0.66, "0 to 0.3 eV": 0.56, "0 to 1.5 eV": 0.9}, "shares_at_the_fermi_level_percent": {"V 3d": 57, "Ir 5d": 30, "the rest": 13}, "states_at_the_fermi_level_per_eV_per_atom_of_its_element": {"V 3d": 0.95, "Ir 5d": 0.34}}, "structure": {"cell": {"a": 2.839, "c": 10.571}, "sites": [["Mg", "1a", 0, 0, 0], ["V", "2g", 0, 0, 0.3314], ["Ir", "1d", 0.5, 0.5, 0.5], ["Ir", "2h", 0.5, 0.5, 0.181]], "relaxed_in": "r²SCAN", "starting_structure": "a calculated one from the Alexandria database"}, "ground_state": {"method": "r²SCAN", "program": "our DFT code", "energy_above_hull_meV_per_atom": 22, "magnetic_order": "antiferromagnetic"}, "notes_on_the_results": {"notes": ["Within 1.5 eV of the Fermi level the density of states, per eV and atom and averaged over about 0.1 eV, is highest (1.20) at +0.80 eV. Within 1.5 eV of the Fermi level it is lowest (0.53) at +0.10 eV."]}, "run_times": {"this_property": ["Our DFT code, r²SCAN single point with density of states (12 atoms, 432 k-points, 2,116-point k-mesh for the density of states, spin-polarised): 35 s on 16 vCPUs (AMD EPYC)."]}}